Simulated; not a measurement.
{"material": "amorphous Al₂O₃ on Ga₂AsSb", "family": "amorphous insulators on silicon, germanium and other cubic channels", "design": {"channel": "Ga2AsSb", "host": "Al", "guest": null, "share": 0.2, "nitrogen": 0}, "what": "one periodic stack of amorphous Al₂O₃ and Ga₂AsSb(001), with two interfaces", "formula": "Al68Ga48As20O114Sb20", "method": "A stack is periodic, with two abrupt interfaces on Ga₂AsSb(001), and has no native oxide, interlayer, hydrogen or fixed charge. Both of the channel's faces end in Ga. The insulator has just enough extra anions to take the electrons of the faces' cut bonds. The channel is an unstrained, ordered cell of eight atoms, and not a random alloy. The insulator was melted and quenched between the faces by the learned potential PET-MAD, with every mass set to 25 u, under restraints that keep the channel whole, its back bonds free of anions, the anions apart and the film unpolarised. Then r²SCAN relaxed it for up to about eight steps at one k-point, with the channel's inner planes held, and lined up the two sides by the potentials at their atoms. The insulator's edges are medians over 6 cells of the glass alone, which PET-MAD quenched and r²SCAN relaxed. They are from PBE0 with 1/ε∞ of exact exchange, in one snapshot of PET-MAD's zero-point and 300 K vibrations. The channel's edges are HSE06's at r²SCAN's lattice, with the valence edge raised as spin–orbit coupling raises r²SCAN's. The code is our DFT code, but for the channel's lattice and spin–orbit shift and the glass's ε∞, which are VASP's.", "check_against_measurements": {"summary": "This method failed its check, against internal photoemission from one group on 12 channels and photoemission from seven groups on silicon. Between channels, a change in the insulator's conduction edge over the channel's valence edge was 0.68 eV off (root mean square), where 0.5 was allowed and predicting no change gives 0.70. A change of insulator was 0.69 eV off for electrons, against 0.64, and 0.87 for holes, against 0.92. Without silica, both were about twice as far off as predicting no change. Against internal photoemission, the conduction edges of insulators other than silica lay 0.5 eV too low on silicon, on average, and 0.5 eV too high on germanium. Barriers for holes were 0.7 eV too high on average, and Al₂O₃'s and HfO₂'s on silicon 0.9 to 2.3 eV too high. Nine of the alloy channels weren't compared, SiGe among them. The channel's gap, which the barrier for electrons subtracts, is unchecked, as are the density, the permittivity and the bonds.", "properties": {}}, "caveats": ["The potential feels no long-range field, and it sets where the ions near the interface end up, and so the interface's dipole. Melting eight pairs again in r²SCAN moved their mean barriers by up to 0.7 eV, and the standard errors leave that out.", "A stack has a gap if r²SCAN gives it over 0.3 eV at its one k-point. The others are averaged in, and the mean is unsound if they are the majority.", "By our own rule, a cell is partly crystallised if its cations' strongest Bragg peak is over half a perfect crystal's. Glassy ones have 0.15 to 0.4 of it, and some lie between.", "The hybrid's gaps of these glasses can miss those of real films by about 2 eV either way. Silica's is 9.9 eV against a measured 8.9 (Afanas'ev and Stesmans, 2000)."], "this_stack": {"electron_barrier_ev": 2.254, "hole_barrier_ev": 4.591, "r2scan_gap_at_one_k_point_ev": 1.087}, "mean_of_all_stacks": {"electron_barrier_ev": 2.647, "hole_barrier_ev": 4.198, "percent_with_a_gap": 100.0}, "partly_crystallised": false, "strongest_bragg_peak_of_the_cations": 0.145, "mean_atom_of_the_channel_faces": {"bonds_to_insulator_anions": 2.0, "bonds_to_insulator_cations": 0.125, "bonds_along_the_face": 0.0, "share_with_under_four_bonds": 0.0}, "largest_force_left_ev_angstrom": 0.077, "quench_ps": 13.8, "structure_from_learned_potential": {"lattice_angstrom": [[11.814, 0.0, 0.0], [0.0, 11.814, 0.0], [0.0, 0.0, 32.147]], "sites_fractional": [["Ga", 0.9514, 0.9614, 0.4617], ["Ga", 0.2566, 0.264, 0.4687], ["Ga", 0.0407, 0.5145, 0.4576], ["Ga", 0.2123, 0.7567, 0.4471], ["Ga", 0.5134, 0.9779, 0.4629], ["Ga", 0.7343, 0.3118, 0.4638], ["Ga", 0.5608, 0.5834, 0.4692], ["Ga", 0.7593, 0.7712, 0.4294], ["As", 0.1406, 0.3739, 0.4151], ["Sb", 0.3821, 0.1258, 0.4219], ["As", 0.0999, 0.887, 0.4086], ["Sb", 0.3863, 0.6418, 0.4184], ["As", 0.6183, 0.4086, 0.4142], ["Sb", 0.8642, 0.143, 0.4228], ["As", 0.6257, 0.8996, 0.4028], ["Sb", 0.8938, 0.6134, 0.4077], ["Ga", 0.011, 0.2496, 0.3714], ["Ga", 0.2454, 0.0091, 0.3698], ["Ga", 0.0109, 0.7495, 0.3631], ["Ga", 0.2534, 0.5056, 0.3703], ["Ga", 0.5089, 0.2554, 0.3718], ["Ga", 0.7552, 0.0207, 0.3658], ["Ga", 0.5117, 0.7545, 0.366], ["Ga", 0.7411, 0.5015, 0.3656], ["As", 0.125, 0.125, 0.3215], ["Sb", 0.375, 0.375, 0.3215], ["As", 0.125, 0.625, 0.3215], ["Sb", 0.375, 0.875, 0.3215], ["As", 0.625, 0.125, 0.3215], ["Sb", 0.875, 0.375, 0.3215], ["As", 0.625, 0.625, 0.3215], ["Sb", 0.875, 0.875, 0.3215], ["Ga", 0.0087, 0.0, 0.2756], ["Ga", 0.2413, 0.25, 0.2756], ["Ga", 0.0087, 0.5, 0.2756], ["Ga", 0.2413, 0.75, 0.2756], ["Ga", 0.5087, 0.0, 0.2756], ["Ga", 0.7413, 0.25, 0.2756], ["Ga", 0.5087, 0.5, 0.2756], ["Ga", 0.7413, 0.75, 0.2756], ["As", 0.125, 0.375, 0.2297], ["Sb", 0.375, 0.125, 0.2297], ["As", 0.125, 0.875, 0.2297], ["Sb", 0.375, 0.625, 0.2297], ["As", 0.625, 0.375, 0.2297], ["Sb", 0.875, 0.125, 0.2297], ["As", 0.625, 0.875, 0.2297], ["Sb", 0.875, 0.625, 0.2297], ["Ga", 0.0087, 0.25, 0.1837], ["Ga", 0.2413, 0.0, 0.1837], ["Ga", 0.0087, 0.75, 0.1837], ["Ga", 0.2413, 0.5, 0.1837], ["Ga", 0.5087, 0.25, 0.1837], ["Ga", 0.7413, 0.0, 0.1837], ["Ga", 0.5087, 0.75, 0.1837], ["Ga", 0.7413, 0.5, 0.1837], ["As", 0.125, 0.125, 0.1378], ["Sb", 0.375, 0.375, 0.1378], ["As", 0.125, 0.625, 0.1378], ["Sb", 0.375, 0.875, 0.1378], ["As", 0.625, 0.125, 0.1378], ["Sb", 0.875, 0.375, 0.1378], ["As", 0.625, 0.625, 0.1378], ["Sb", 0.875, 0.875, 0.1378], ["Ga", 0.0097, 0.0049, 0.0909], ["Ga", 0.245, 0.2466, 0.089], ["Ga", 0.0043, 0.5011, 0.0924], ["Ga", 0.2564, 0.7355, 0.0932], ["Ga", 0.5077, 0.007, 0.0894], ["Ga", 0.7409, 0.2474, 0.0909], ["Ga", 0.5074, 0.5039, 0.0916], ["Ga", 0.7403, 0.7441, 0.0919], ["As", 0.1252, 0.3866, 0.0479], ["Sb", 0.3702, 0.1168, 0.0367], ["As", 0.1432, 0.8683, 0.0538], ["Sb", 0.3796, 0.6203, 0.0385], ["As", 0.621, 0.3767, 0.0492], ["Sb", 0.8749, 0.1265, 0.042], ["As", 0.6316, 0.8737, 0.0468], ["Sb", 0.8583, 0.6081, 0.0431], ["Ga", 0.0334, 0.2462, 0.0035], ["Ga", 0.2669, 0.9384, 0.9961], ["Ga", 0.0166, 0.7408, 0.0183], ["Ga", 0.2099, 0.5207, 0.9954], ["Ga", 0.5126, 0.26, 0.9995], ["Ga", 0.7887, 0.9493, 0.003], ["Ga", 0.4988, 0.7779, 0.9984], ["Ga", 0.7239, 0.4798, 0.9928], ["O", 0.6145, 0.0013, 0.5999], ["O", 0.5564, 0.9115, 0.8908], ["O", 0.186, 0.711, 0.8974], ["Al", 0.018, 0.9137, 0.9529], ["O", 0.04, 0.4906, 0.5162], ["O", 0.2041, 0.1297, 0.7348], ["Al", 0.933, 0.3918, 0.5284], ["O", 0.4102, 0.1074, 0.68], ["Al", 0.7033, 0.1026, 0.6201], ["Al", 0.9481, 0.6131, 0.8059], ["Al", 0.6664, 0.5832, 0.6622], ["O", 0.3394, 0.0963, 0.6039], ["Al", 0.0589, 0.1763, 0.75], ["O", 0.2034, 0.9137, 0.5775], ["O", 0.2316, 0.8523, 0.495], ["O", 0.615, 0.2028, 0.6475], ["Al", 0.1307, 0.0346, 0.6899], ["O", 0.1642, 0.9584, 0.9504], ["Al", 0.3874, 0.9622, 0.6832], ["O", 0.8274, 0.1193, 0.7642], ["O", 0.5478, 0.088, 0.7662], ["Al", 0.9456, 0.8371, 0.8735], ["Al", 0.2432, 0.4382, 0.606], ["O", 0.1638, 0.1759, 0.4992], ["O", 0.8295, 0.6859, 0.5437], ["O", 0.4648, 0.8362, 0.4773], ["Al", 0.3728, 0.322, 0.5551], ["Al", 0.0584, 0.059, 0.8483], ["O", 0.6264, 0.7456, 0.6609], ["O", 0.0502, 0.6999, 0.7804], ["O", 0.768, 0.3984, 0.7309], ["Al", 0.6799, 0.3118, 0.6878], ["Al", 0.9675, 0.7007, 0.7314], ["O", 0.7635, 0.9777, 0.6828], ["O", 0.1852, 0.1628, 0.6621], ["O", 0.6923, 0.1152, 0.8452], ["Al", 0.442, 0.8279, 0.915], ["O", 0.5647, 0.3056, 0.7228], ["Al", 0.4145, 0.7617, 0.8135], ["O", 0.7966, 0.2159, 0.6961], ["Al", 0.836, 0.2772, 0.7491], ["O", 0.1672, 0.4771, 0.6493], ["Al", 0.6736, 0.8378, 0.9138], ["O", 0.1246, 0.7294, 0.643], ["Al", 0.5951, 0.1825, 0.5379], ["Al", 0.3186, 0.4158, 0.7564], ["O", 0.4837, 0.233, 0.5731], ["O", 0.3519, 0.3278, 0.8744], ["Al", 0.2195, 0.0573, 0.7847], ["O", 0.0804, 0.1055, 0.5844], ["Al", 0.7291, 0.833, 0.6938], ["O", 0.3715, 0.704, 0.6742], ["O", 0.1029, 0.1434, 0.8907], ["O", 0.6271, 0.3081, 0.8983], ["O", 0.3798, 0.4598, 0.5809], ["Al", 0.4181, 0.5908, 0.5596], ["O", 0.0037, 0.4712, 0.7996], ["O", 0.9781, 0.5478, 0.7174], ["O", 0.8104, 0.1696, 0.9176], ["O", 0.8463, 0.6446, 0.7637], ["O", 0.2521, 0.7052, 0.736], ["O", 0.6479, 0.6564, 0.8171], ["Al", 0.5058, 0.2266, 0.7639], ["O", 0.6717, 0.6063, 0.7195], ["Al", 0.5467, 0.9423, 0.7595], ["Al", 0.3052, 0.2079, 0.6977], ["O", 0.3639, 0.4736, 0.802], ["O", 0.1152, 0.6521, 0.9821], ["O", 0.9371, 0.3345, 0.8792], ["O", 0.5765, 0.0378, 0.5153], ["O", 0.8064, 0.894, 0.8801], ["Al", 0.2141, 0.7732, 0.687], ["O", 0.6653, 0.8355, 0.7468], ["O", 0.806, 0.3878, 0.954], ["Al", 0.9777, 0.0082, 0.6084], ["O", 0.452, 0.7221, 0.8661], ["Al", 0.4813, 0.7606, 0.6437], ["Al", 0.9979, 0.8203, 0.6593], ["Al", 0.0584, 0.1313, 0.5296], ["O", 0.4512, 0.35, 0.9533], ["O", 0.8358, 0.5291, 0.8398], ["O", 0.9353, 0.8725, 0.9961], ["O", 0.9154, 0.097, 0.8542], ["O", 0.8702, 0.3911, 0.5823], ["Al", 0.3168, 0.3339, 0.9304], ["Al", 0.7749, 0.6594, 0.8482], ["Al", 0.722, 0.2657, 0.9397], ["O", 0.1468, 0.6296, 0.4727], ["O", 0.0248, 0.9832, 0.516], ["O", 0.6817, 0.6881, 0.472], ["Al", 0.1683, 0.1101, 0.9398], ["O", 0.6203, 0.2641, 0.4957], ["O", 0.9899, 0.5441, 0.9211], ["Al", 0.2059, 0.1648, 0.6081], ["O", 0.1838, 0.9254, 0.7705], ["O", 0.5467, 0.5854, 0.529], ["Al", 0.3856, 0.6477, 0.7254], ["Al", 0.4381, 0.4053, 0.8389], ["O", 0.8279, 0.2935, 0.8058], ["O", 0.5238, 0.2924, 0.8161], ["O", 0.4196, 0.8945, 0.6349], ["O", 0.4741, 0.1204, 0.8706], ["O", 0.2937, 0.1818, 0.9248], ["Al", 0.8161, 0.5365, 0.7217], ["O", 0.0675, 0.7406, 0.5419], ["O", 0.3794, 0.8562, 0.9681], ["O", 0.7033, 0.5847, 0.6041], ["Al", 0.174, 0.7807, 0.7741], ["Al", 0.0767, 0.66, 0.9276], ["Al", 0.3366, 0.9499, 0.5936], ["Al", 0.2156, 0.8253, 0.867], ["Al", 0.5892, 0.2098, 0.8576], ["O", 0.9544, 0.027, 0.929], ["O", 0.3867, 0.3059, 0.6594], ["Al", 0.852, 0.2346, 0.5785], ["O", 0.6404, 0.2044, 0.977], ["O", 0.5183, 0.4949, 0.8742], ["O", 0.8338, 0.8566, 0.476], ["O", 0.6489, 0.8061, 0.5472], ["Al", 0.3647, 0.8101, 0.5151], ["O", 0.9065, 0.7257, 0.8415], ["O", 0.0783, 0.9095, 0.8567], ["O", 0.9917, 0.7897, 0.9229], ["O", 0.4928, 0.6788, 0.5967], ["Al", 0.8124, 0.1454, 0.8181], ["O", 0.1837, 0.4029, 0.7408], ["Al", 0.0476, 0.441, 0.747], ["Al", 0.129, 0.8778, 0.534], ["O", 0.9502, 0.2367, 0.5366], ["O", 0.808, 0.5235, 0.6651], ["Al", 0.5685, 0.6352, 0.8664], ["O", 0.4751, 0.6913, 0.7678], ["O", 0.2414, 0.9265, 0.6847], ["Al", 0.4616, 0.9765, 0.8556], ["O", 0.864, 0.1099, 0.6126], ["O", 0.3182, 0.6705, 0.5315], ["Al", 0.3355, 0.1766, 0.871], ["Al", 0.8434, 0.0775, 0.7106], ["Al", 0.813, 0.0227, 0.9089], ["O", 0.1752, 0.5529, 0.5777], ["O", 0.2292, 0.4371, 0.9488], ["O", 0.9974, 0.0801, 0.715], ["O", 0.7328, 0.9458, 0.9488], ["O", 0.069, 0.7972, 0.7098], ["Al", 0.6267, 0.6654, 0.5686], ["O", 0.4253, 0.8954, 0.5546], ["O", 0.1463, 0.1492, 0.9906], ["O", 0.2409, 0.2975, 0.5855], ["Al", 0.8389, 0.5196, 0.6119], ["O", 0.6188, 0.5178, 0.9547], ["O", 0.3669, 0.273, 0.7456], ["O", 0.4002, 0.4982, 0.7185], ["Al", 0.9409, 0.411, 0.9278], ["O", 0.3462, 0.3435, 0.5037], ["O", 0.2662, 0.7681, 0.8183], ["O", 0.5987, 0.4427, 0.6638], ["O", 0.985, 0.3017, 0.7431], ["O", 0.5589, 0.766, 0.9455], ["Al", 0.5712, 0.9335, 0.5554], ["O", 0.3399, 0.9069, 0.8823], ["O", 0.9595, 0.6093, 0.6066], ["O", 0.0407, 0.965, 0.6539], ["Al", 0.9016, 0.3995, 0.8324], ["Al", 0.7553, 0.7689, 0.5101], ["O", 0.8416, 0.401, 0.4875], ["O", 0.9392, 0.8564, 0.6026], ["Al", 0.1027, 0.5911, 0.6251], ["Al", 0.6323, 0.6909, 0.7629], ["O", 0.0034, 0.2845, 0.9485], ["O", 0.7131, 0.1932, 0.5716], ["O", 0.8703, 0.7681, 0.6888], ["Al", 0.958, 0.1939, 0.9041], ["O", 0.0854, 0.1227, 0.7999], ["O", 0.2924, 0.0926, 0.8293], ["Al", 0.4765, 0.3953, 0.6903], ["Al", 0.9434, 0.7297, 0.5726], ["O", 0.4632, 0.8945, 0.7197], ["Al", 0.5528, 0.4242, 0.9224], ["Al", 0.4625, 0.1858, 0.6316], ["O", 0.4795, 0.8991, 0.8082], ["Al", 0.1517, 0.6146, 0.5285], ["O", 0.692, 0.6948, 0.8911]]}, "structure_after_r2scan": {"lattice_angstrom": [[11.814, 0.0, 0.0], [0.0, 11.814, 0.0], [0.0, 0.0, 32.147]], "sites_fractional": [["Ga", 0.9468, 0.9568, 0.4634], ["Ga", 0.2525, 0.2566, 0.47], ["Ga", 0.0357, 0.5079, 0.4584], ["Ga", 0.2069, 0.7514, 0.4481], ["Ga", 0.5085, 0.9731, 0.4636], ["Ga", 0.7294, 0.3063, 0.464], ["Ga", 0.5574, 0.5783, 0.4701], ["Ga", 0.7568, 0.7682, 0.4308], ["As", 0.1379, 0.3693, 0.4161], ["Sb", 0.3795, 0.1228, 0.4226], ["As", 0.0958, 0.8839, 0.4097], ["Sb", 0.3824, 0.6399, 0.4198], ["As", 0.6143, 0.4088, 0.4149], ["Sb", 0.8614, 0.1389, 0.4239], ["As", 0.6236, 0.8963, 0.4036], ["Sb", 0.891, 0.6119, 0.4091], ["Ga", 0.0085, 0.2466, 0.3717], ["Ga", 0.2436, 0.007, 0.3701], ["Ga", 0.008, 0.7468, 0.3633], ["Ga", 0.2506, 0.5027, 0.3709], ["Ga", 0.5066, 0.2525, 0.3718], ["Ga", 0.7538, 0.0184, 0.3661], ["Ga", 0.5087, 0.7509, 0.3664], ["Ga", 0.7393, 0.4998, 0.3659], ["As", 0.125, 0.125, 0.3215], ["Sb", 0.375, 0.375, 0.3215], ["As", 0.125, 0.625, 0.3215], ["Sb", 0.375, 0.875, 0.3215], ["As", 0.625, 0.125, 0.3215], ["Sb", 0.875, 0.375, 0.3215], ["As", 0.625, 0.625, 0.3215], ["Sb", 0.875, 0.875, 0.3215], ["Ga", 0.0087, 0.0, 0.2756], ["Ga", 0.2413, 0.25, 0.2756], ["Ga", 0.0087, 0.5, 0.2756], ["Ga", 0.2413, 0.75, 0.2756], ["Ga", 0.5087, 0.0, 0.2756], ["Ga", 0.7413, 0.25, 0.2756], ["Ga", 0.5087, 0.5, 0.2756], ["Ga", 0.7413, 0.75, 0.2756], ["As", 0.125, 0.375, 0.2297], ["Sb", 0.375, 0.125, 0.2297], ["As", 0.125, 0.875, 0.2297], ["Sb", 0.375, 0.625, 0.2297], ["As", 0.625, 0.375, 0.2297], ["Sb", 0.875, 0.125, 0.2297], ["As", 0.625, 0.875, 0.2297], ["Sb", 0.875, 0.625, 0.2297], ["Ga", 0.0087, 0.25, 0.1837], ["Ga", 0.2413, 0.0, 0.1837], ["Ga", 0.0087, 0.75, 0.1837], ["Ga", 0.2413, 0.5, 0.1837], ["Ga", 0.5087, 0.25, 0.1837], ["Ga", 0.7413, 0.0, 0.1837], ["Ga", 0.5087, 0.75, 0.1837], ["Ga", 0.7413, 0.5, 0.1837], ["As", 0.125, 0.125, 0.1378], ["Sb", 0.375, 0.375, 0.1378], ["As", 0.125, 0.625, 0.1378], ["Sb", 0.375, 0.875, 0.1378], ["As", 0.625, 0.125, 0.1378], ["Sb", 0.875, 0.375, 0.1378], ["As", 0.625, 0.625, 0.1378], ["Sb", 0.875, 0.875, 0.1378], ["Ga", 0.0072, 0.0058, 0.0909], ["Ga", 0.2446, 0.245, 0.0893], ["Ga", 0.0032, 0.501, 0.0926], ["Ga", 0.2552, 0.7356, 0.0933], ["Ga", 0.5075, 0.0066, 0.0893], ["Ga", 0.7402, 0.2467, 0.0912], ["Ga", 0.5059, 0.505, 0.0917], ["Ga", 0.7386, 0.7444, 0.0917], ["As", 0.122, 0.3826, 0.0485], ["Sb", 0.3658, 0.1117, 0.0373], ["As", 0.1368, 0.8657, 0.0545], ["Sb", 0.375, 0.6179, 0.0385], ["As", 0.6176, 0.3743, 0.0503], ["Sb", 0.8685, 0.1226, 0.0415], ["As", 0.6269, 0.8718, 0.0461], ["Sb", 0.8535, 0.6045, 0.0433], ["Ga", 0.0289, 0.2405, 0.0051], ["Ga", 0.2583, 0.9339, 0.9969], ["Ga", 0.0094, 0.7385, 0.0191], ["Ga", 0.2043, 0.5165, 0.9965], ["Ga", 0.5074, 0.2552, 0.0016], ["Ga", 0.7802, 0.9476, 0.0007], ["Ga", 0.4911, 0.7762, 0.9985], ["Ga", 0.7223, 0.4735, 0.9939], ["O", 0.6028, 0.9976, 0.6014], ["O", 0.5419, 0.9024, 0.8889], ["O", 0.1768, 0.6976, 0.8988], ["Al", 0.0084, 0.9067, 0.9526], ["O", 0.035, 0.483, 0.5172], ["O", 0.202, 0.1159, 0.7371], ["Al", 0.9281, 0.3837, 0.5293], ["O", 0.4056, 0.0944, 0.6816], ["Al", 0.6949, 0.0988, 0.619], ["Al", 0.9397, 0.6005, 0.8079], ["Al", 0.659, 0.5705, 0.664], ["O", 0.332, 0.0867, 0.6056], ["Al", 0.0581, 0.1635, 0.7538], ["O", 0.1935, 0.9034, 0.5798], ["O", 0.2236, 0.8438, 0.497], ["O", 0.6101, 0.1944, 0.6489], ["Al", 0.1246, 0.0239, 0.6922], ["O", 0.154, 0.9525, 0.9515], ["Al", 0.3812, 0.9498, 0.6843], ["O", 0.8187, 0.1059, 0.767], ["O", 0.5424, 0.0742, 0.77], ["Al", 0.9339, 0.8257, 0.875], ["Al", 0.236, 0.4327, 0.6065], ["O", 0.1584, 0.1689, 0.5006], ["O", 0.8108, 0.6816, 0.5475], ["O", 0.4575, 0.8329, 0.4782], ["Al", 0.3669, 0.3146, 0.557], ["Al", 0.0501, 0.0445, 0.8505], ["O", 0.6202, 0.7335, 0.6633], ["O", 0.0426, 0.6859, 0.7821], ["O", 0.7638, 0.3848, 0.7319], ["Al", 0.6755, 0.2991, 0.6899], ["Al", 0.9611, 0.6863, 0.7331], ["O", 0.7618, 0.9598, 0.688], ["O", 0.1799, 0.1517, 0.6645], ["O", 0.6912, 0.1, 0.8524], ["Al", 0.4312, 0.8208, 0.915], ["O", 0.5605, 0.2912, 0.7252], ["Al", 0.4035, 0.7475, 0.8147], ["O", 0.7916, 0.201, 0.6985], ["Al", 0.8295, 0.2631, 0.7509], ["O", 0.1597, 0.4693, 0.6501], ["Al", 0.6611, 0.8328, 0.9124], ["O", 0.1148, 0.7199, 0.6451], ["Al", 0.5874, 0.1783, 0.538], ["Al", 0.3129, 0.4024, 0.7584], ["O", 0.4775, 0.225, 0.5748], ["O", 0.3456, 0.3179, 0.8757], ["Al", 0.2216, 0.0425, 0.787], ["O", 0.0736, 0.0985, 0.5867], ["Al", 0.7225, 0.8176, 0.6971], ["O", 0.3654, 0.6922, 0.6752], ["O", 0.098, 0.1309, 0.8917], ["O", 0.6228, 0.2974, 0.9014], ["O", 0.3731, 0.4537, 0.5821], ["Al", 0.4163, 0.5838, 0.5603], ["O", 0.9935, 0.4583, 0.8016], ["O", 0.9719, 0.5331, 0.7194], ["O", 0.8072, 0.1625, 0.9201], ["O", 0.8399, 0.6307, 0.7653], ["O", 0.2435, 0.6917, 0.7367], ["O", 0.6376, 0.6421, 0.8185], ["Al", 0.5016, 0.2134, 0.7666], ["O", 0.6643, 0.5931, 0.7215], ["Al", 0.5391, 0.928, 0.7616], ["Al", 0.3014, 0.1947, 0.6995], ["O", 0.3616, 0.4602, 0.8034], ["O", 0.1081, 0.6465, 0.9838], ["O", 0.9312, 0.3236, 0.8803], ["O", 0.5686, 0.0337, 0.5166], ["O", 0.7954, 0.8848, 0.8783], ["Al", 0.206, 0.7623, 0.6885], ["O", 0.6562, 0.8202, 0.7497], ["O", 0.8043, 0.3775, 0.9566], ["Al", 0.9709, 0.9992, 0.6104], ["O", 0.4405, 0.7089, 0.8672], ["Al", 0.4758, 0.7497, 0.6448], ["Al", 0.9889, 0.811, 0.6619], ["Al", 0.0539, 0.1237, 0.5314], ["O", 0.4452, 0.3428, 0.9548], ["O", 0.8252, 0.5169, 0.8416], ["O", 0.9274, 0.8708, 0.9967], ["O", 0.9096, 0.0901, 0.854], ["O", 0.8644, 0.3818, 0.5836], ["Al", 0.3104, 0.3271, 0.9319], ["Al", 0.7652, 0.6479, 0.8494], ["Al", 0.7188, 0.2566, 0.9429], ["O", 0.1413, 0.6234, 0.4738], ["O", 0.0187, 0.9759, 0.5182], ["O", 0.6761, 0.6851, 0.4726], ["Al", 0.1612, 0.1042, 0.9418], ["O", 0.6144, 0.2606, 0.4962], ["O", 0.9837, 0.5331, 0.9232], ["Al", 0.1997, 0.157, 0.6103], ["O", 0.1818, 0.9118, 0.7728], ["O", 0.5454, 0.5781, 0.5299], ["Al", 0.3768, 0.6339, 0.726], ["Al", 0.4348, 0.3934, 0.8407], ["O", 0.8144, 0.2823, 0.8077], ["O", 0.5205, 0.2774, 0.8193], ["O", 0.4114, 0.8825, 0.636], ["O", 0.4693, 0.1099, 0.8759], ["O", 0.2863, 0.1748, 0.9267], ["Al", 0.8093, 0.5241, 0.7234], ["O", 0.0557, 0.7318, 0.5429], ["O", 0.3702, 0.8522, 0.9684], ["O", 0.6949, 0.5722, 0.6062], ["Al", 0.1654, 0.7673, 0.7751], ["Al", 0.0677, 0.6504, 0.9294], ["Al", 0.3272, 0.9401, 0.5952], ["Al", 0.2046, 0.8099, 0.8677], ["Al", 0.5843, 0.196, 0.8621], ["O", 0.9435, 0.0138, 0.9256], ["O", 0.3821, 0.2926, 0.6618], ["Al", 0.8463, 0.2265, 0.5791], ["O", 0.6361, 0.198, 0.9804], ["O", 0.5127, 0.4836, 0.8761], ["O", 0.8284, 0.8526, 0.4783], ["O", 0.6378, 0.8029, 0.5481], ["Al", 0.3583, 0.8031, 0.5159], ["O", 0.8983, 0.712, 0.8435], ["O", 0.0682, 0.895, 0.8575], ["O", 0.9816, 0.7794, 0.9243], ["O", 0.4905, 0.6707, 0.5976], ["Al", 0.8024, 0.1347, 0.82], ["O", 0.1765, 0.3885, 0.7446], ["Al", 0.0398, 0.4268, 0.7496], ["Al", 0.1207, 0.8681, 0.5357], ["O", 0.9451, 0.2287, 0.5378], ["O", 0.8017, 0.5129, 0.6668], ["Al", 0.5589, 0.6251, 0.8682], ["O", 0.4643, 0.6773, 0.7689], ["O", 0.2346, 0.9151, 0.6863], ["Al", 0.4415, 0.9707, 0.8545], ["O", 0.8553, 0.1002, 0.6131], ["O", 0.3144, 0.6633, 0.5329], ["Al", 0.3322, 0.1671, 0.8734], ["Al", 0.8389, 0.063, 0.7138], ["Al", 0.799, 0.0186, 0.9047], ["O", 0.1671, 0.5471, 0.5787], ["O", 0.2233, 0.4303, 0.9504], ["O", 0.9939, 0.0669, 0.7196], ["O", 0.7222, 0.9416, 0.9466], ["O", 0.0618, 0.7866, 0.7126], ["Al", 0.6277, 0.6582, 0.5695], ["O", 0.4153, 0.8901, 0.5555], ["O", 0.1396, 0.1403, 0.993], ["O", 0.2355, 0.2901, 0.5879], ["Al", 0.8309, 0.5088, 0.6136], ["O", 0.6157, 0.509, 0.9559], ["O", 0.3629, 0.2602, 0.7476], ["O", 0.3919, 0.4842, 0.7198], ["Al", 0.9371, 0.3993, 0.929], ["O", 0.3399, 0.3363, 0.5057], ["O", 0.2553, 0.7501, 0.8196], ["O", 0.5928, 0.4302, 0.6666], ["O", 0.9794, 0.2861, 0.7471], ["O", 0.5492, 0.7612, 0.9455], ["Al", 0.5603, 0.9292, 0.5566], ["O", 0.3257, 0.8947, 0.8826], ["O", 0.9504, 0.5999, 0.6075], ["O", 0.0312, 0.9564, 0.6565], ["Al", 0.8905, 0.3877, 0.8341], ["Al", 0.7452, 0.7671, 0.5114], ["O", 0.8366, 0.3941, 0.4886], ["O", 0.9311, 0.8474, 0.6048], ["Al", 0.0938, 0.5828, 0.6261], ["Al", 0.6209, 0.6761, 0.7647], ["O", 0.0023, 0.2733, 0.949], ["O", 0.7069, 0.1871, 0.5716], ["O", 0.8641, 0.7524, 0.691], ["Al", 0.9527, 0.1824, 0.9052], ["O", 0.0909, 0.1096, 0.8036], ["O", 0.3065, 0.0746, 0.8303], ["Al", 0.4716, 0.3811, 0.6927], ["Al", 0.9321, 0.7214, 0.5743], ["O", 0.4584, 0.8836, 0.7206], ["Al", 0.5486, 0.4151, 0.9244], ["Al", 0.4573, 0.1741, 0.6331], ["O", 0.4651, 0.8853, 0.8087], ["Al", 0.1433, 0.6069, 0.5293], ["O", 0.6821, 0.6874, 0.8917]]}, "definitions": "The barrier for holes is the channel's valence edge less the insulator's, and that for electrons is the insulator's conduction edge less the channel's. By our own rule, the glass's valence edge passes over one filled level for every 20 anions, which in oxides usually puts it 0.2 to 0.7 eV under the highest, and with nitrogen can put it further. Its conduction edge passes over up to as many empty levels that are spread over fewer than ten atoms.", "run_times": ["r²SCAN and HSE06 on the channel's crystal in our DFT code (8 atoms): 91 s on 16 vCPUs (AMD EPYC).", "melt, quench and vibrations of the glass with PET-MAD, 6 runs (125 atoms): 1,840 to 2,189 s each on 4 vCPUs (Intel Xeon).", "r²SCAN relaxation of the glass in our DFT code, 6 runs (125 atoms): 111 to 282 s each on 16 vCPUs (AMD EPYC, Intel Xeon).", "levels of the glass in our DFT code, once with HSE06 and twice with dielectric-dependent PBE0, 6 runs (125 atoms): 141 to 354 s each on 16 vCPUs (AMD EPYC, Intel Xeon).", "melt and quench of the insulator on the channel with PET-MAD, 10 runs (270 atoms): 1,065 to 2,149 s each on 16 vCPUs (AMD EPYC, Intel Xeon).", "r²SCAN relaxation of the stack in our DFT code, 10 runs (270 atoms): 179 to 765 s each on 16 vCPUs (AMD EPYC, Intel Xeon)."]}